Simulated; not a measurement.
{"formula": "BiAlSe3", "space_group": "Ama2", "property": "spin–orbit splittings at the band edges", "method": {"name": "r²SCAN with spin–orbit coupling", "program": "dft", "known_error": "In our tests on 11 semiconductors with no atom heavier than tellurium, r²SCAN's split-off energies were typically 5% under the measured ones (in Carrier and Wei, arXiv:cond-mat/0403409), while its gaps are usually too narrow, and its spin splittings have had only one test against measurement (Sakano et al., arXiv:1205.3005)."}, "notes": ["The bands, and so the gap, were made self-consistent with spin–orbit coupling, with no atom moved.", "Coordinates of k are in the reciprocal axes of the conventional cell.", "The remaining notes are on the crystal's structure and ground state.", "Without spin–orbit coupling, the gap in r²SCAN+rVV10 of a compound of Pb, Bi or Po can be far wider than the real one, as it is in PbTe and Bi₂Te₃.", "With spin–orbit coupling a gap in r²SCAN+rVV10 is usually too narrow, so it needn't be nearer the real one than the gap without."], "values": {"r²SCAN_gap_without_the_coupling_eV": 1.95, "r²SCAN_gap_with_the_coupling_eV": 1.33, "valence_top_at": "near k = (0.18, 0.02, 0.01)", "conduction_bottom_at": "near k = (0.03, 0.98, 0.01)", "valence_spin_splitting_meV": 77, "conduction_spin_splitting_meV": 63, "conduction_spin_splitting_coefficient_α_eV_Å": 0.73}, "structure": {"cell": {"a": 4.016, "b": 22.27, "c": 6.526}, "sites": [["Bi", "4b", 0.25, 0.1628, 0], ["Al", "4b", 0.25, 0.3827, 0.0562], ["Se", "4b", 0.25, 0.0699, 0.7061], ["Se", "4b", 0.25, 0.286, 0.2143], ["Se", "4b", 0.25, 0.4079, 0.7059]], "relaxed_in": "r²SCAN+rVV10", "starting_structure": "a calculated one from the Alexandria database"}, "ground_state": {"method": "r²SCAN+rVV10", "program": "dft", "energy_above_hull_meV_per_atom": 32, "magnetic_order": "none"}, "notes_on_the_results": {"notes": ["Without the coupling, neither edge is a threefold level that lies clear of the other bands, so no split-off energy is given.", "Spins at the valence edge: the band's two branches lie 77 meV apart, with their spins along [0 1 0]. The edge is a valley away from the k-points at which time reversal makes them meet, so it has no linear coefficient. Of such points the band comes nearest to the edge at the zone-boundary point k = (0, 1, 0), 238 meV lower, near which its branches part by 2αk, with α of 0.16 eV Å along [0 1 0] and next to nothing across it.", "Spins at the conduction edge: the band's two branches lie 63 meV apart. The edge lies 0.044 Å⁻¹ from the zone-boundary point k = (0, 1, 0), where time reversal makes them meet, and 13 meV lower than the band there. Near that point they part by 2αk, with a linear coefficient α of 0.73 eV Å along [1 0 0] and next to nothing across it. The spins mix Rashba's pattern with Dresselhaus's. Their component along any one axis makes up at most 90% of their squared length, with each direction of k weighted by its splitting squared. Rashba's pattern makes up 81% of the spins' squared length, with the same weights."]}, "run_times": {"this_property": ["r²SCAN single point, 2 runs (10 atoms): 12 s (36 k-points) and 24 s (144 k-points) on 4 vCPUs (AMD EPYC).", "r²SCAN single point with band energies, 3 runs (10 atoms, 36 k-points): from 19 s (bands at 15 k-points) to 35 s (bands at 62 k-points) on 4 vCPUs (AMD EPYC), summing to 82 s.", "r²SCAN+SOC single point with band energies (10 atoms, 36 k-points, with a search for the band edges over many further k-points): 80 s on 16 vCPUs (AMD EPYC).", "Together these used 29 vCPU-minutes."]}}